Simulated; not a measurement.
{"formula": "LaAuTe2", "space_group": "P-42_1m", "property": "refractive index and optical absorption", "method": {"name": "r²SCAN+rVV10 by independent particles, moved to HSE06's gap, without excitons, local fields, phonons or spin–orbit coupling", "program": "dft", "known_error": "In our tests on 54 crystals with direct gaps over 1.2 eV, it missed the refractive index measured below the gap by 3% on average, while Abbe numbers were about a quarter too high, and absorption near the edge was often only half the measured."}, "notes": ["The remaining notes are on the crystal's structure and ground state.", "Without spin–orbit coupling, a narrow gap in r²SCAN+rVV10 of a compound of Sb, Te, Hg or Tl can be too wide as well as too narrow.", "With spin–orbit coupling a gap in r²SCAN+rVV10 is usually too narrow, so it needn't be nearer the real one than the gap without."], "caution": "Some of these results are doubtful; see the notes after them.", "structure": {"cell": {"a": 7.036, "c": 5.109}, "sites": [["La", "2c", 0, 0.5, 0.1867], ["Au", "2a", 0, 0, 0], ["Te", "4e", 0.1975, 0.6975, 0.7123]], "relaxed_in": "r²SCAN+rVV10", "starting_structure": "a calculated one from the Alexandria database"}, "values": {"refractive_index_at_long_wavelengths": 3.32, "electronic_permittivity": 11.0, "refractive_index_at_589_nm": 4.05, "refractive_index_at_589_nm_by_polarisation": {"across c": 4.17, "along c": 3.81}, "birefringence_at_long_wavelengths": 0.154, "birefringence_at_589_nm": 0.368, "abbe_number": null, "onset_of_direct_absorption_at_1_per_μm_eV": 1.1, "onset_above_band_gap_eV": 0.14, "onset_of_direct_absorption_at_10_per_μm_eV": 2.1, "direct_absorption_at_589_nm_per_μm": 10, "efficiency_of_an_ideal_solar_cell_0.5_μm_thick_by_direct_absorption_percent": 26.4}, "ground_state": {"method": "r²SCAN+rVV10", "program": "dft", "energy_above_hull_meV_per_atom": 166, "magnetic_order": "none"}, "notes_on_the_results": {"notes": ["Every transition is moved up by 0.37 eV, which makes the least direct gap 1.00 eV, as in HSE06. The band gap in HSE06 is 0.96 eV, and without phonons nothing is absorbed between the two.", "The transition across r²SCAN+rVV10's least direct gap, at Γ, is allowed: its Kane energy 2|p|²/m is 1.33 eV, as a mean over polarisations (2.0 across c and 0.00 along c). That is summed over the 2 transitions within about 0.03 eV of the lowest.", "Some polarisation reaches 1 per μm at 1.04 eV, and at 1.30 eV all of them do, a spread of 0.26 eV. By axis, it is first reached at 1.04 eV across c and 1.30 eV along c.", "Up to 8 eV, the mean ε₂, smoothed by 0.1 eV, has peaks of 17 at 2.8 eV and 8.0 at 6.1 eV.", "Light of 589 nm lies above the direct gap, so the index there is the real part of a complex one, which we haven't tested and which can change fast with the wavelength. The mean index rises by 0.7215 from 656 to 486 nm, for an Abbe number of 4.2, which doesn't count, since the crystal absorbs at or near those wavelengths.", "Sunlight (AM1.5G) offers 50.4 mA/cm² above the band gap of 0.96 eV, of which a film 500 nm thick on a mirror, with no reflection at its front, absorbs 42.9. With only the radiative loss of a perfect absorber with that gap, a film's efficiency would be 26.4%.", "If p, d or f levels of Au and Te form a band edge, spin–orbit coupling mixes them, which can shrink the spread between polarisations. r²SCAN+rVV10 misplaces the f levels of La, so the transitions from or to them are unreliable.", "Spin–orbit coupling, which is left out, narrows the least direct gap by 0.24 eV, and may move the onsets by as much.", "The onsets share the error of HSE06's gap. In our tests on 27 semiconductors to which it gave under 1 eV, HSE06 missed the measured gap by 0.2 eV on average.", "The remaining notes are on the crystal's structure and ground state.", "Another structure of this formula, one from OQMD in space group Pbcm, lies 142 meV per atom below the crystal."]}, "run_times": {"this_property": ["HSE06 single point with band energies (8 atoms, 54 k-points, bands at 1 k-point): 18 s on 16 vCPUs (AMD EPYC).", "r²SCAN+rVV10 single point with independent-particle optics (8 atoms, 175 k-points, 131 bands, k·p interpolation between the k-points): 64 s on 4 vCPUs (AMD EPYC).", "r²SCAN+rVV10 single point with independent-particle optics (8 atoms, 175 k-points, 1 k-point for the optics, 38 empty bands): 36 s on 4 vCPUs (AMD EPYC).", "Together these used 11 vCPU-minutes."]}}